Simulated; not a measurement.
{"formula": "CsGeBrF2", "space_group": "P2_1/m", "property": "relaxed structure and formation energy", "method": {"name": "r²SCAN+rVV10", "program": "dft", "known_error": "On compounds with a large volume per atom in our tests, it missed measured formation enthalpies by 0.06 eV per atom and volumes by 1.7% on average. Its competing phases and elements may have used any of our builds. Put on one zero, their energies agreed within 0.13 meV per atom in nine of ten, but about one magnetic run in fifty ended in another state."}, "notes": ["The hull is built from a list of measured and predicted phases of these elements, in the same method. Most of those were relaxed by a learned potential and then loosely by DFT, which in a few left the potential's cell as it was.", "The formation energy is relative to bcc Cs, diamond Ge, solid Br₂ and F₂ molecules.", "Our list of phases has no other structure of this formula, so none was compared.", "The gap of a halide in r²SCAN+rVV10 is typically 25 to 35% too narrow, by our tests."], "structure": {"cell": {"a": 5.824, "b": 6.508, "c": 7.708, "beta": 112.05}, "sites": [["Cs", "2e", 0.1869, 0.25, 0.3459], ["Ge", "2e", 0.3483, 0.25, 0.8883], ["Br", "2e", 0.7682, 0.25, 0.8445], ["F", "4f", 0.2325, 0.048, 0.7123]], "relaxed_in": "r²SCAN+rVV10", "before_relaxation": {"source": "a calculated one, made by putting other elements into a structure from the Materials Project or the Crystallography Open Database and relaxing it with the learned potential PET-OMat", "space_group": "P2_1/m", "cell": {"a": 6.014, "b": 6.753, "c": 8.097, "beta": 106.83}, "sites": [["Cs", "2e", 0.1445, 0.25, 0.3253], ["Ge", "2e", 0.3333, 0.25, 0.8538], ["Br", "2e", 0.7662, 0.25, 0.856], ["F", "4f", 0.2503, 0.0504, 0.6872]]}}, "values": {"formation_energy_eV_per_atom": -2.178, "energy_above_hull_meV_per_atom": 75, "cohesive_energy_eV_per_atom": 3.8, "band_gap_eV": 3.98, "gap_is_direct": false, "least_direct_gap_eV": 4.0, "density_g_per_cm3": 3.97, "volume_Å3_per_atom": 27.08, "magnetic_order": "none", "dimensions_of_bonding": 3, "is_polar": false, "nearest_neighbours_Å": {"Ge–F": 1.83, "Ge–Br": 2.59, "Cs–F": 3.02}, "neighbours": {"Cs": "4 F (2 at 3.02 and 2 at 3.03 Å), 4 Br (2 at 3.62, 1 at 3.72 and 1 at 4.06 Å) and 2 Ge at 3.93 and 3.98 Å [2 more F at 4.07 Å]", "Ge": "2 F at 1.83 Å (92° apart) and 2 Br at 2.59 and 3.27 Å [GeF₂Br trigonal pyramid]", "Br": "2 Ge at 2.59 and 3.27 Å (168° apart) and 4 Cs (2 at 3.62, 1 at 3.72 and 1 at 4.06 Å)", "F": "1 Ge at 1.83 Å and 2 Cs at 3.02 and 3.03 Å"}, "shortest_distances_of_other_pairs_Å": {"Ge–Ge": 3.79}, "lowest_mixture_of_other_formulas": [{"formula": "Cs2GeF6", "space_group": "P-3m1", "share_of_atoms": 0.6, "formation_energy_eV_per_atom": -3.067, "structure_is_by_analogy": true}, {"formula": "CsGeBr3", "space_group": "R3m", "share_of_atoms": 0.333, "formation_energy_eV_per_atom": -1.239, "structure_is_from": "the Materials Project"}, {"formula": "Ge", "share_of_atoms": 0.067}], "energy_above_that_mixture_meV_per_atom": 75}, "notes_on_the_results": {"notes": ["DFT reaches this structure both by itself and after a learned potential has taken the relaxation's first steps. No distortion of lower symmetry was looked for, except any that an order of spins or orbitals brings, so the crystal may be unstable against one.", "Through its 2 Br and 2 F, Ge shares corners with 2 Ge (Ge–Br–Ge 168°). That count leaves out Cs.", "The Cs₂GeF₆ in the mixture lies 5 meV per atom below a measured form, which is in space group Fm-3m (COD 1010286).", "No moments survive from a start with parallel spins.", "The band gap is indirect, from a point near k = (0.5, 0.33, −0.5) to the zone-boundary point k = (0.5, 0, −0.5). The least direct gap lies at the zone-boundary point k = (0.5, 0, −0.5). Here k is in the reciprocal axes of the conventional cell."]}, "run_times": {"relaxation_and_ground_state": ["r²SCAN+rVV10 single point, 3 runs (10 atoms): from 7 s (30 k-points, spin-polarised) to 24 s (150 k-points) on 4 vCPUs, summing to 40 s.", "r²SCAN+rVV10 relaxation, 3 runs (10 atoms): from 12 s (24 k-points, 2 steps) to 14 s (24 k-points, 8 steps) on 4 vCPUs, summing to 39 s.", "r²SCAN+rVV10 single point with band energies, 2 runs (10 atoms, 36 k-points): 7 s (bands at 34 k-points) and 9 s (bands at 67 k-points) on 4 vCPUs (Intel Xeon 6975P-C).", "Together these used 6.3 vCPU-minutes."]}}